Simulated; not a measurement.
{"formula": "RbTbS2", "space_group": "R-3m", "property": "orbital make-up of the electronic states", "method": {"name": "r²SCAN+rVV10, with Löwdin's projections of the states", "program": "our DFT code", "known_error": "In our tests on 61 crystals, our DFT code and VASP agreed within 0.05 eV on a centre and 1 point on a share nine times in ten, but another choice of orbitals often changes a share by 10 to 60% of itself, and typically moves a centre by 0.1 eV, or by 0.3 for an early metal's d and 0.7 for a metal's p."}, "notes": ["Our DFT code projects the states on free atoms' orbitals, made orthogonal by Löwdin's method, and our own script averages over energy, so counts and shares are approximate.", "A shell's centre is the mean energy of the middle 80% of its filled states, over all its element's atoms, and its marks are the means around their 10% and 90% points. Its count includes its share of the bonds, so a formally empty shell has one too.", "Energies are from the valence-band top, and states are counted down to −17 eV. A shell may have gaps between its marks, so its centre is a mean and needn't be a level. Weight in a distant band can pull a mark far out, and the centre too.", "The shares of the highest filled and the lowest empty state are means over any states that are degenerate with them. Those within 0.3 eV can differ, since a flatter band nearby can outweigh that state.", "The rest of the states lies in shells that aren't named, such as most elements' outer s, or in no orbital, as between the atoms. Most metals' empty p shells aren't projected on, so their neighbours' counts and shares take in part of that weight.", "The d shell of Tb is wide enough to take in part of the neighbours' states, so its weight in the filled states can be too high.", "These states are calculated without spin–orbit coupling, which would split Rb 4p.", "The remaining notes are on the crystal's structure and ground state.", "Tb is calculated as trivalent, with its 4f electrons held in the core, so their moment and levels are left out. Its PAW file is pslibrary's, regenerated with an added f projector that was set by agreement with VASP.", "The gap in r²SCAN+rVV10 is usually too narrow, but the 4f levels that are left out, above all Pr's and Tb's, can really lie inside a wide gap, and make the real one narrower still."], "values": {"filled_shells": {"Rb 4p": {"electrons_per_atom": 6.0, "centre_eV": -10.11, "lower_mark_eV": -10.8, "upper_mark_eV": -9.9}, "Tb 5d": {"electrons_per_atom": 1.8, "centre_eV": null, "lower_mark_eV": null, "upper_mark_eV": -1.1}, "S 3p": {"electrons_per_atom": 4.9, "centre_eV": -1.4, "lower_mark_eV": -2.5, "upper_mark_eV": -0.5}}, "shares_within_0.3_eV_of_the_valence_band_top_percent": {"S 3p": 95, "Tb 5d": 2, "the rest": 3}, "shares_within_0.3_eV_of_the_conduction_band_bottom_percent": {"Tb 5d": 71, "S 3p": 8, "the rest": 22}, "shares_of_the_highest_filled_state_percent": {"S 3p": 99, "the rest": 1}, "shares_of_the_lowest_empty_state_percent": {"Tb 5d": 71, "S 3p": 6, "the rest": 23}}, "structure": {"cell": {"a": 4.058, "c": 22.838}, "sites": [["Rb", "3a", 0, 0, 0], ["Tb", "3b", 0, 0, 0.5], ["S", "6c", 0, 0, 0.2315]], "relaxed_in": "r²SCAN+rVV10", "starting_structure": "a measured one from the Crystallography Open Database"}, "ground_state": {"method": "r²SCAN+rVV10", "program": "our DFT code", "energy_above_hull_meV_per_atom": 0, "magnetic_order_without_4f_moments": "none"}, "notes_on_the_results": {"notes": ["Part of Tb 5d lies far down, among the s bands, which pull its lower mark down to −11.1 eV, and can pull its centre too, which comes out at −2.80 eV, so neither is given as a value.", "The highest energy at which Rb 4p holds most of the states is −9.59 eV, and the next band begins 6.45 eV above that."]}, "run_times": {"this_property": ["Our DFT code, r²SCAN+rVV10 single point with density of states (4 atoms, 7×7×7 k-mesh, 16×16×16 k-mesh for the density of states): 11 s on 16 vCPUs (AMD EPYC)."]}}